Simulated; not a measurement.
{"formula": "CuGaZrTe3", "space_group": "P2_1/m", "property": "refractive index and optical absorption", "method": {"name": "r²SCAN+rVV10 by independent particles, moved to HSE06's gap, without excitons, local fields, phonons or spin–orbit coupling", "program": "dft"}, "notes": ["Coordinates of k are in the reciprocal axes of the conventional cell.", "The remaining notes are on the crystal's structure and ground state.", "r²SCAN+rVV10 puts Cu's and Ag's filled d levels too high, so such a compound's gap is typically 0.6 to 1.1 eV too narrow, and can close."], "caution": "Some of these results are doubtful; see the notes after them.", "values": {"refractive_index_at_589_nm": null, "onset_of_direct_absorption_at_1_per_μm_eV": null}, "structure": {"cell": {"a": 8.662, "b": 4.022, "c": 9.548, "beta": 106.92}, "sites": [["Cu", "2e", 0.0816, 0.25, 0.0907], ["Ga", "2e", 0.2133, 0.25, 0.7479], ["Zr", "2e", 0.692, 0.25, 0.677], ["Te", "2e", 0.0864, 0.25, 0.3642], ["Te", "2e", 0.5615, 0.25, 0.3479], ["Te", "2e", 0.7605, 0.25, 0.9843]], "relaxed_in": "r²SCAN+rVV10", "starting_structure": "a calculated one from the Alexandria database"}, "ground_state": {"method": "r²SCAN+rVV10", "program": "dft", "energy_above_hull_meV_per_atom": 124, "magnetic_order": "none"}, "notes_on_the_results": {"notes": ["The unshifted direct gap is under 0.15 eV. The dipoles grow as one over that gap, and a shift doesn't shrink them, so the absorption near the edge can be far too high. So none of the figures in these notes is given as a value.", "Optical spectrum by independent particles, in the DFT code with r²SCAN+rVV10, without excitons, local fields, phonons or spin–orbit coupling. Every transition is moved up by 0.19 eV, which makes the least direct gap 0.30 eV, as in HSE06. The band gap in HSE06 is 0.21 eV, and without phonons nothing is absorbed between the two.", "The transition across r²SCAN+rVV10's least direct gap, at the zone-boundary point k = (0.5, 0, 0), is forbidden or nearly so: its Kane energy 2|p|²/m is under 0.01 eV. The first one at that point whose mean Kane energy is 1 eV or more lies 0.76 eV higher.", "Averaged over polarisations, absorption reaches 1 per μm (10⁴ cm⁻¹) at 0.32 eV, which is 0.11 eV above the band gap of 0.21 eV, and 10 per μm at 1.36 eV. At 589 nm (2.10 eV) it is 48 per μm.", "Some polarisation reaches 1 per μm at 0.31 eV, and at 0.61 eV all of them do, a spread of 0.29 eV. The first polarisation lies at 31° from a and the last nearly perpendicular to the ab plane, 51° apart.", "Up to 7 eV, the mean ε₂, smoothed by 0.1 eV, has peaks of 20 at 2.0 eV and 15 at 4.2 eV.", "With the ions held, the mean permittivity is 20.53 in the static limit, for a long-wave index of 4.53 and a birefringence of 0.705. At 589 nm the mean refractive index is 4.24 (4.14 at 32° from c, 4.47 along b and 4.26 at 15° from a), with a birefringence of 0.324. That photon's energy lies above the direct gap, so the index there is the real part of a complex one, and can change fast with the wavelength. The mean index doesn't rise from 656 nm to 486, where it is 5.06 and 3.42, so it has no Abbe number.", "Sunlight (AM1.5G) offers 69.0 mA/cm² above the band gap of 0.21 eV, of which a film 500 nm thick on a mirror, with no reflection at its front, absorbs 68.0 by direct transitions. With only the radiative loss of a perfect absorber with that gap, the film's efficiency would be 1.7%.", "The shift exceeds the gap that it corrects, so the strength of the absorption near the edge is uncertain. If p, d or f levels of Te form a band edge, spin–orbit coupling mixes them, which can brighten a weak or forbidden transition, though not one that parity forbids, and can shrink the spread between polarisations.", "The remaining notes are on the crystal's structure and ground state.", "Spin–orbit coupling takes the ground state's density of states at the Fermi level from 0.00 to 0.03 per eV per atom."], "on_the_method": {"known_error": "Our tests don't cover a spectrum that fails its checks."}}, "run_times": {"this_property": ["HSE06 single point with band energies, 3 runs (12 atoms, 48 k-points): from 41 s (bands at 5 k-points) to 45 s (bands at 7 k-points) on 16 vCPUs (AMD EPYC), summing to 2.1 min.", "HSE06 single point (12 atoms, 48 k-points): 30 s on 16 vCPUs (AMD EPYC).", "r²SCAN+rVV10 single point with independent-particle optics (12 atoms, 120 k-points, 60-point k-mesh for the optics, 160 bands, k·p interpolation between the k-points): 44 s on 16 vCPUs (AMD EPYC).", "r²SCAN+rVV10 single point with independent-particle optics (12 atoms, 120 k-points, 1 k-point for the optics, 26 empty bands): 25 s on 16 vCPUs (AMD EPYC).", "Together these used 61 vCPU-minutes."]}}